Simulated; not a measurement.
{"formula": "MoNi9Zn2", "space_group": "P4/mmm", "property": "electric field gradients and quadrupole couplings", "method": {"name": "r²SCAN", "program": "our DFT code", "known_error": "In our tests on 74 crystals, none a known magnet or with a U, 83 quadrupole couplings lay typically 10% from the measured ones, but small ones can be far off, and in four salts with nearly degenerate d orbitals Fe's Mössbauer splittings were mostly 1.6 to 3 times too large."}, "notes": ["The gradients are for atoms at rest. Vzz is the tensor's principal value of largest size. A coupling is the size of eQVzz/h, for the isotope's tabulated quadrupole moment Q (Stone, IAEA, INDC(NDS)-0833, 2021). A site's number counts its element's sites in the structure's order.", "The gradient at Ni1, Ni2, Ni3 and Ni4 is less sure than the known error says. In our repeats of gradients over 0.3 × 10²¹ V/m² that passed our other checks, our DFT code's and VASP's sizes differed by over a quarter at 17 of 48 sites of Ni and 12 of 44 of Ir, against 4% of all others.", "The gradients are those of the magnetic state, whose order, uneven filling of the orbitals or slight distortion can give a site a gradient or an asymmetry that the structure's symmetry forbids. Where it makes a site's atoms differ, the largest is given. An NQR line leaves out the hyperfine field of that order, which would split it.", "The remaining notes are on the crystal's structure and ground state.", "r²SCAN can give a metal moments that are too large, or that the real one lacks, and can choose the wrong order."], "caution": "Some of these results are doubtful; see the notes after them.", "values": {"sites": {"Mo": {"Vzz_1e21_V_per_m2": 2.37, "asymmetry": 0.0, "isotope": "95Mo", "quadrupole_coupling_size_MHz": 1.26, "highest_NQR_line_MHz": 0.378}, "Ni1": {"Vzz_1e21_V_per_m2": -3.84, "asymmetry": 0.0, "isotope": "61Ni", "quadrupole_coupling_size_MHz": 15.0, "highest_NQR_line_MHz": 7.51}, "Ni2": {"Vzz_1e21_V_per_m2": 0.69, "asymmetry": 0.3, "isotope": "61Ni", "quadrupole_coupling_size_MHz": 2.69, "highest_NQR_line_MHz": 1.36}, "Ni3": {"Vzz_1e21_V_per_m2": 0.03}, "Ni4": {"Vzz_1e21_V_per_m2": -2.41, "asymmetry": 0.31, "isotope": "61Ni", "quadrupole_coupling_size_MHz": 9.45, "highest_NQR_line_MHz": 4.8}, "Zn": {"Vzz_1e21_V_per_m2": 0.32, "asymmetry": 0.0, "Vzz_axis": "along c", "isotope": "67Zn", "quadrupole_coupling_size_MHz": 0.943, "highest_NQR_line_MHz": 0.283}}}, "structure": {"cell": {"a": 3.557, "c": 10.6}, "sites": [["Mo", "1a", 0, 0, 0], ["Ni", "1c", 0.5, 0.5, 0], ["Ni", "2e", 0, 0.5, 0.5], ["Ni", "2h", 0.5, 0.5, 0.3348], ["Ni", "4i", 0, 0.5, 0.1669], ["Zn", "2g", 0, 0, 0.3365]], "relaxed_in": "r²SCAN", "starting_structure": "a calculated one from the Alexandria database"}, "ground_state": {"method": "r²SCAN", "program": "our DFT code", "energy_above_hull_meV_per_atom": 5, "magnetic_order": "antiferromagnetic", "kind_of_order_is_decided_in_this_method": false}, "notes_on_the_results": {"notes": ["At Mo, Ni1, Ni2, Ni3 and Ni4, a coarser mesh of k-points may change the gradient by up to a quarter, or by 0.04 × 10²¹ V/m² where it is small.", "At Ni3 the asymmetry comes out as 0.00, and 61Ni's coupling and highest NQR line as 0.123 and 0.061 MHz. Only Vzz is given as a value, and it shows only that the gradient is near zero, since in a metal so small a one may be mostly the k-mesh's noise.", "The remaining notes are on the crystal's structure and ground state.", "The magnetic order is undecided, since the lowest states are too close to rank with confidence."]}, "run_times": {"this_property": ["Our DFT code, r²SCAN single point with electric field gradients, 2 runs (24 atoms, spin-polarised): 61 s (392 k-points) and 85 s (676 k-points) on 16 vCPUs (AMD EPYC)."]}}